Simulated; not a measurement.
{"formula": "Ca11InSb9", "space_group": "Iba2", "property": "spin–orbit splittings at the band edges", "method": {"name": "r²SCAN with spin–orbit coupling", "program": "dft", "known_error": "In our tests on 11 semiconductors with no atom heavier than tellurium, r²SCAN's split-off energies were typically 5% under the measured ones (in Carrier and Wei, arXiv:cond-mat/0403409), while its gaps are usually too narrow, and its spin splittings have had only one test against measurement (Sakano et al., arXiv:1205.3005)."}, "notes": ["The bands, and so the gap, were made self-consistent with spin–orbit coupling, with no atom moved.", "Coordinates of k are in the reciprocal axes of the conventional cell.", "The remaining notes are on the crystal's structure and ground state.", "Without spin–orbit coupling, a narrow gap in r²SCAN+rVV10 of a compound of Sb, Te, Hg or Tl can be too wide as well as too narrow."], "values": {"r²SCAN_gap_without_the_coupling_eV": 1.13, "r²SCAN_gap_with_the_coupling_eV": 1.04, "valence_top_at": "near k = (0, 0.17, 0)", "conduction_bottom_at": "near k = (0.12, 0.58, 0)", "valence_spin_splitting_meV": 8, "conduction_spin_splitting_meV": 6}, "structure": {"cell": {"a": 11.833, "b": 12.521, "c": 16.728}, "sites": [["Ca", "4a", 0, 0, 0], ["Ca", "8c", 0.073, 0.2779, 0.0173], ["Ca", "8c", 0.088, 0.2733, 0.3351], ["Ca", "8c", 0.1632, 0.1765, 0.6763], ["Ca", "8c", 0.1836, 0.4431, 0.8039], ["Ca", "8c", 0.1826, 0.447, 0.5463], ["In", "4a", 0, 0, 0.2833], ["Sb", "4b", 0, 0.5, 0.424], ["Sb", "8c", 0.0356, 0.3914, 0.1784], ["Sb", "8c", 0.1352, 0.1189, 0.1705], ["Sb", "8c", 0.1512, 0.1431, 0.8664], ["Sb", "8c", 0.1753, 0.1769, 0.4938]], "relaxed_in": "r²SCAN+rVV10", "starting_structure": "a calculated one from the Materials Project"}, "ground_state": {"method": "r²SCAN+rVV10", "program": "dft", "energy_above_hull_meV_per_atom": 0, "magnetic_order": "none"}, "notes_on_the_results": {"notes": ["Without the coupling, neither edge is a threefold level that lies clear of the other bands, so no split-off energy is given.", "Spins at the valence edge: the band's two branches lie 8.5 meV apart. The edge lies 0.084 Å⁻¹ from Γ, where time reversal makes them meet, and 14 meV higher than the band there. That is more than the splitting, so the edge has been moved by something else, and no linear coefficient describes it. Close to Γ the band's branches part by 2αk, with α of 0.13 eV Å along [1 0 0], under 0.05 along [0 1 0], and next to nothing at right angles to both, which doesn't count as the edge's.", "Spins at the conduction edge: the band's two branches lie 6.2 meV apart. The edge is a valley away from the k-points at which time reversal makes them meet, so it has no linear coefficient. Of such points the band comes nearest to the edge at the zone-boundary point k = (0.5, 0.5, 0), 15 meV higher, near which its branches part by 2αk, with α of 0.10 eV Å along [2 3 0], under 0.05 roughly along [3 −2 0], and next to nothing at right angles to both."]}, "run_times": {"this_property": ["r²SCAN single point (42 atoms, 2×2×2 k-mesh): 42 s on 4 vCPUs (AMD EPYC).", "r²SCAN single point (42 atoms, 45 k-points): 61 s on 16 vCPUs (AMD EPYC).", "r²SCAN single point with band energies, 3 runs (42 atoms, 2×2×2 k-mesh): from 58 s (bands at 25 k-points) to 80 s (bands at 27 k-points) on 16 vCPUs (AMD EPYC), summing to 3.6 min.", "r²SCAN+SOC single point with band energies (42 atoms, 2×2×2 k-mesh, with a search for the band edges over many further k-points): 12 min on 16 vCPUs (AMD EPYC).", "Together these used 4.5 vCPU-hours."]}}